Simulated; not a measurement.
{"formula": "RuMo2Se4", "space_group": "P-1", "property": "point defect", "of": {"defect": "Br on Se's site", "site": ["Se", "2i", 0.2769, 0.7873, 0.7835]}, "method": {"name": "DD-RSH-CAM supercell at one k-point, with the atoms held where r²SCAN left them after a search in PBEsol, and corrected for its size", "program": "VASP 6.6.1, with our DFT code for the band gap and the permittivities, and pydefect 0.10.1 for the correction", "known_error": "Seventeen donors' levels were 0.19 eV from measured ones on average, but the six deeper than 0.1 eV were 0.4 off and the worst 1.7."}, "notes": ["Only the nearest neighbours are listed, so longer bonds may be left out.", "A shallow level's depth isn't the hybrid's own, since the model takes its mass and permittivity from the study in r²SCAN."], "caution": "Some of these results are doubtful; see the notes after them.", "values": {"host_band_gap_eV": 0.91, "stable_charges": [1, 0], "transition_levels": [{"charges": "+1/0", "above_valence_band_eV": 0.87, "below_conduction_band_eV": 0.03, "kind": "shallow donor"}]}, "structure": {"cell": {"a": 6.705, "b": 6.709, "c": 6.814, "alpha": 92.14, "beta": 94.38, "gamma": 94.02}, "sites": [["Ru", "2i", 0.0504, 0.4108, 0.238], ["Mo", "2i", 0.0845, 0.7625, 0.448], ["Mo", "2i", 0.2633, 0.4589, 0.5906], ["Se", "2i", 0.1222, 0.285, 0.8825], ["Se", "2i", 0.2304, 0.1311, 0.3809], ["Se", "2i", 0.2769, 0.7873, 0.7835], ["Se", "2i", 0.3705, 0.6265, 0.2716]], "relaxed_in": "r²SCAN", "starting_structure": "a calculated one from the Materials Project"}, "ground_state": {"method": "r²SCAN", "program": "our DFT code", "energy_above_hull_meV_per_atom": 0, "magnetic_order": "none"}, "notes_on_the_results": {"notes": ["Charges from +1 to −1 were calculated, in a supercell of 56 atoms whose images lie 10.9 Å apart. There, at one mean-value k-point, away from Γ, VASP relaxed twelve defect structures with PBEsol, and then, with r²SCAN, the best at each charge that the defect held. A relaxation stops, often at its first step in the second functional, once it is predicted to gain under 4 meV more in the first or 8 meV in the second, and that gain is counted. One that runs out of steps may have up to 50 meV left. The size correction (after Kumagai and Oba) uses a static permittivity of 13.6 to 18.0 by axis. Of three sites it is on the one that is lowest at a charge of +1, by 0.30 and 0.35 eV in PBEsol. Its other charges were started only there, and on another site its levels may differ. Of the four sites that Se has, only three were calculated.", "VASP then ran DD-RSH-CAM on two of the defect's structures and on the perfect cell, with the atoms held. Those are the states that were stable in r²SCAN or might become so, and the hybrid hasn't tested any other charge. The valence-band top is the perfect cell's highest level, moved by r²SCAN's step from its k-point to the true top, and the gap of 0.9 eV is DD-RSH-CAM's by our DFT code. DD-RSH-CAM's share of exact exchange falls from 100% at short range to 7% at long range, which is the inverse of the crystal's electronic permittivity, and is half way between at 0.4 Å. Where a band edge is made of d levels whose shell isn't full, DD-RSH-CAM's gap can be far too wide: by 1 to 3 eV in the monoxides from MnO to NiO (Liu et al., 2020, J. Phys.: Condens. Matter 32, 015502). In our tests it is 0.7 eV too wide in TiO₂, whose shell is empty, and in LiCoO₂, whose cobalt has no moment, it is 6.5 eV where HSE06 gives 4.2.", "As the Fermi level rises through the gap, the defect's charge goes from +1 to 0. (+1/0) is shallow: no deeper state of its electron was found, and a hydrogen-like model with a calculated band mass of 0.61 free-electron masses binds it by roughly 0.034 eV. No negative state was found to be stable in the gap.", "Counting from the valence-band top, the study from r²SCAN's energies, in HSE06's gap of 0.9 eV, has (+1/0) shallow, about 0.034 eV from the conduction-band bottom by a hydrogen-like model.", "At a charge of +1, it has 1 Ru at 2.53 Å and 2 Mo at 2.60 Å, where Se had 1 Ru at 2.48 Å and 2 Mo at 2.52 Å.", "This method can miss carriers that trap themselves on low-spin Co in its oxides, so it may miss one on Ru here, and a shallow level may in truth be deep. At a charge of −1 the extra electrons spread widely from each of the search's usual starting structures that settled in PBEsol, whose conduction band lies too low. So four distorted starting structures were relaxed again at a k-point where that band lies 0.21 eV higher. None gave a settled structure with those electrons localised in the gap. A DX centre isn't ruled out.", "The remaining notes are on the crystal's structure and ground state.", "At its size, the gap in r²SCAN is typically 20 to 40% too narrow, by our tests, and can be under half the real one."]}, "run_times": {"this_property": ["Our DFT code, r²SCAN DFPT permittivity and Born charges with their ground state (14 atoms, 128 k-points, further k-points of its own for the field's response): 4.6 min on 16 vCPUs (AMD EPYC).", "Our DFT code, RPA@r²SCAN dielectric matrix at one q-point with its ground state (14 atoms, 2 k-points, 1,271 empty bands, 150 eV screening cutoff): 45 s on 16 vCPUs (AMD EPYC).", "Our DFT code, DD-RSH-CAM single point, 2 runs (14 atoms, 48 k-points): 7.1 to 7.2 min each on 16 vCPUs (AMD EPYC).", "Our DFT code, DD-RSH-CAM's screened stand-in single point with band energies (14 atoms, 48 k-points, bands at 1 k-point): 7.8 min on 16 vCPUs (AMD EPYC).", "Our DFT code, r²SCAN single point (14 atoms, 36 k-points): 13 s on 4 vCPUs (AMD EPYC).", "Our DFT code, HSE06 single point with band energies (14 atoms, 48 k-points, bands at 1 k-point): 6.0 min on 16 vCPUs (AMD EPYC).", "Our DFT code, HSE06 single point (14 atoms, 48 k-points): 3.4 min on 16 vCPUs (Intel Xeon).", "Our DFT code, r²SCAN single point with band energies (14 atoms, 72 k-points, bands at 4 k-points): 12 s on 16 vCPUs (Intel Xeon).", "Our DFT code, r²SCAN DFPT Γ-point phonons, permittivity and Born charges with their ground state (14 atoms, 128 k-points, further k-points of its own for the field's response): 6.6 min on 16 vCPUs (AMD EPYC).", "pydefect, finite-size charge corrections, 12 runs: 2 to 3 s each on 4 vCPUs (AMD EPYC), summing to 33 s.", "Its runs, timed or not, include those on the perfect crystal, and the semilocal search for the defect's structures."]}}